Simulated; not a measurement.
{"formula": "MgO", "space_group": "Fm-3m", "property": "the formation energy and the cohesive energy", "method": {"name": "the RPA on formation and cohesion, starting from the crystal as relaxed in r²SCAN", "program": "VASP 6.6.1", "as_run": ["VASP calculated the energy by the RPA, with exact exchange, on r²SCAN's orbitals, for the structure that r²SCAN relaxed, and moved no atom."], "by_quantity": ["formation energy, cohesive energy: RPA"], "in_general": "Exact exchange plus correlation in the random-phase approximation (RPA), on r²SCAN's orbitals, for the relaxed crystal, its elements and most free atoms, without vibrations. It takes metals and magnets. In our tests it missed 41 measured formation enthalpies by 0.05 eV per atom on average, and r²SCAN by 0.07. Twelve light insulators' cohesive energies were 0.1 to 0.4 eV per atom below the measurements in Goldzak et al. (2022). VASP gives the exchange and correlation energies. In a second check, our DFT code repeats them for the crystal and most elements, but no free atom. Our own scripts combine and extrapolate runs with several cutoffs, k-meshes, boxes and frozen cores.", "caveats": ["In our tests the RPA bound most nonmagnetic oxides and fluorides too weakly, usually by under 0.1 eV per atom, and at worst by about 0.2.", "The error is judged from the changes with the k-mesh and from tests against a second program. The cohesive energy's error also has an allowance for the free atoms, which is largest, and partly a guess, for an open d shell. Both errors leave out the RPA's own error.", "The RPA's orbitals, r²SCAN's and not PBEsol's, were chosen here partly because they matched measured energies and volumes slightly better, in tests that may have included this crystal."]}, "notes": ["VASP calculated the energy by the RPA, with exact exchange, on r²SCAN's orbitals, for the structure that r²SCAN relaxed, and moved no atom.", "The error is judged from the changes with the k-mesh and from tests against a second program. The cohesive energy's error also has an allowance for the free atoms, which is largest, and partly a guess, for an open d shell. Both errors leave out the RPA's own error. Between two forms of one formula the elements cancel, which usually leaves an error of 0.01 to 0.025 eV per atom. The calculations went as far as 125 k-points for MgO."], "values": {"formation_energy_by_the_RPA_in_eV_per_atom": -3.07, "cohesive_energy_by_the_RPA_in_eV_per_atom": 4.98}, "structure": {"cell": {"a": 4.204}, "sites": [["Mg", "4a", 0, 0, 0], ["O", "4b", 0.5, 0.5, 0.5]], "relaxed_in": "r²SCAN", "starting_structure": "a measured one from the Crystallography Open Database"}, "notes_on_the_results": {"notes": ["Formation energy by the RPA: −3.07 ± 0.03 eV per atom, from hcp Mg (space group P6_3/mmc) and O₂ molecules, whose energies were found beforehand. Solid Mg is as r²SCAN+rVV10 relaxed it.", "r²SCAN itself gives a formation energy of −2.973 eV per atom. In our tests the RPA bound most nonmagnetic oxides and fluorides too weakly, usually by under 0.1 eV per atom, and at worst by about 0.2.", "Cohesive energy by the RPA: 4.98 ± 0.05 eV per atom, from free atoms, without zero-point motion. For comparison, it gives 1.37 for hcp Mg and 2.46 for O₂ molecules, in eV per atom.", "r²SCAN itself gives a cohesive energy of 5.25 eV per atom. On the same structure as the RPA, exact exchange alone gives 3.5 eV per atom."], "on_the_method": {"uncertainty_of_the_calculation": {"formation energy": "0.03 eV per atom", "cohesive energy": "0.05 eV per atom"}}}, "run_times": {"this_calculation": ["Choice of k-meshes: 2 s on 4 vCPUs (AMD EPYC).", "VASP, r²SCAN ground state, 4 runs (2 atoms): from 9 s (3×3×3 k-mesh) to 19 s (4×4×4 k-mesh) on 16 vCPUs (AMD EPYC), summing to 50 s.", "VASP, RPA@r²SCAN total energy with its ground state (2 atoms, 4×4×4 k-mesh, 540 eV cutoff, all bands, 360 eV response cutoff): 54 s on 16 vCPUs (AMD EPYC).", "VASP, RPA@r²SCAN total energy at reduced cutoffs with its ground state, 2 runs (2 atoms, 400 eV cutoff, bands to 220 eV, 150 eV response cutoff): 18 s (4×4×4 k-mesh) and 20 s (5×5×5 k-mesh) on 16 vCPUs (AMD EPYC).", "Together these used 38 vCPU-minutes."]}}